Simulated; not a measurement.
{"formula": "ZrO2", "space_group": "P2_1/c", "property": "point defect", "of": {"defect": "interstitial Cr"}, "method": {"name": "r²SCAN supercell at one k-point, searched from several starting structures in PBEsol, corrected for its size, and set against HSE06's band edges, with the energies of the states that are stable or nearly so from a larger supercell of 144 atoms", "program": "VASP 6.6.1, with our DFT code for the band edges and the permittivity, and pydefect 0.10.1 for the correction", "known_error": "Twenty-nine levels of Ti to Cu, nearly all in tetrahedral semiconductors, were 0.2 eV from measured ones on average, but both in gaps of over 3.5 eV were 0.8 too high; formation energies were 0.5 eV off for Schottky and Frenkel pairs, nearly all in halides, and a like calculation of neutral oxygen vacancies was 0.8 eV off; those tests had no larger supercell."}, "notes": ["Charges from +6 to 0 were calculated, in a supercell of 72 atoms whose images lie 9.6 Å apart. There, at one mean-value k-point, away from Γ, VASP relaxed 57 defect structures with PBEsol, and then, with r²SCAN, the best at each charge that the defect held. A relaxation stops, often at its first step in the second functional, once it is predicted to gain under 4 meV more in the first or 8 meV in the second, and that gain is counted. One that runs out of steps may have up to 50 meV left. The size correction (after Kumagai and Oba) uses a static permittivity of 17 to 23 by axis.", "The remaining notes are on the crystal's structure and ground state.", "The gap in r²SCAN is typically 20 to 30% too narrow, by our tests."], "caution": "Some of these results are doubtful; see the notes after them.", "structure": {"cell": {"a": 5.154, "b": 5.225, "c": 5.332, "beta": 99.41}, "sites": [["Zr", "4e", 0.2239, 0.0422, 0.2903], ["O", "4e", 0.0503, 0.7427, 0.5222], ["O", "4e", 0.4313, 0.1674, 0.6551]], "relaxed_in": "r²SCAN", "starting_structure": "a measured one from the Crystallography Open Database"}, "values": {"host_band_gap_eV": 5.21, "stable_charges": [5, 4, 3, 2, 1, 0], "further_charges_may_be_stable": true, "transition_levels": [{"charges": "+5/+4", "above_valence_band_eV": 0.41, "below_conduction_band_eV": 4.8}, {"charges": "+4/+3", "above_valence_band_eV": 1.12, "below_conduction_band_eV": 4.08}, {"charges": "+3/+2", "above_valence_band_eV": 2.37, "below_conduction_band_eV": 2.84}, {"charges": "+2/+1", "above_valence_band_eV": 3.53, "below_conduction_band_eV": 1.68}, {"charges": "+1/0", "above_valence_band_eV": null, "below_conduction_band_eV": null}], "formation_energy_with_fermi_level_at_valence_band_top_eV": {"+6": -8.33, "+5": -8.43, "+4": -8.02, "+3": -6.9, "+2": -4.53, "+1": -1.0, "0": null}, "formation_energy_with_fermi_level_in_mid_gap_eV": 0.68, "growth_for_these_energies": {"favours_the_defect": "most", "chemical_potentials_from_elements_at_0_K_eV": {"Cr": 0.0}, "in_equilibrium_with": ["elemental Cr"]}, "unpaired_electrons": {"+5": 1, "+4": 2, "+3": 3, "+2": 4, "+1": 3}, "capture_of_a_carrier": {"charge_before": 3, "captures": "electron", "zero_phonon_line_eV": 2.84, "relaxation_energy_eV": 1.35, "mean_phonon_energy_meV": 51, "huang_rhys_factor": 26.2, "classical_barrier_to_nonradiative_capture_eV": 0.41, "emission_peak_if_radiative_eV": 1.49, "emission_width_at_300_K_eV": 0.71}}, "ground_state": {"method": "r²SCAN", "program": "our DFT code", "energy_above_hull_meV_per_atom": 0, "magnetic_order": "none"}, "notes_on_the_results": {"notes": ["Aligned by the mean electrostatic potential, HSE06's valence-band top lies 0.70 eV below r²SCAN's, and its conduction-band bottom 0.36 eV above r²SCAN's, whose gap is 4.15 eV with the supercell's settings. Unless it is said below, a deep level stays put while those edges move, so its depth changes by that edge's shift.", "With r²SCAN, VASP also relaxed the states that are stable or nearly so in a larger supercell, of 144 atoms whose images lie 12.5 Å apart, and corrected them likewise. That changed their energies by +0.03 eV at +6, 0.00 eV at +5, −0.06 eV at +4, −0.11 eV at +3, −0.02 eV at +2, −0.04 eV at +1 and +0.02 eV at 0. The results include those changes, while the structures, the relaxation that follows a capture and any other state's energy are the first cell's. Counting from the valence-band top, the first cell alone gave (+5/+4) at 0.47 eV; (+4/+3) at 1.18 eV; (+3/+2) at 2.28 eV; (+2/+1) at 3.55 eV; (+1/0) not settled.", "The level (+1/0) isn't given: a further electron may well be held like the one before it, but this method can't show how deeply. It isn't known whether the defect can turn negative.", "At a charge of +4, with two unpaired electrons and 89% of the atoms' spin on one Cr, it has 5 O at 1.80 to 1.96 Å. At a charge of +3, with three unpaired electrons and 92% of the atoms' spin on one Cr, it has 5 O at 1.90 to 2.01 Å. At a charge of +5, with one unpaired electron and 76% of the atoms' spin on one Cr, it has 5 O at 1.73 to 1.91 Å. At a charge of +2, with four unpaired electrons and 90% of the atoms' spin on one Cr, it has 4 O at 1.92 to 1.98 Å. At a charge of +1, with three unpaired electrons and 89% of the atoms' spin on one Cr, it has 4 O at 1.98 Å.", "At a charge of +3 the defect can capture an electron from the conduction-band bottom, which frees 2.84 eV. The atoms then move, by 2.7 amu^½ Å in mass-weighted distance, and give 1.35 eV to phonons, so the emission peaks at 1.49 eV. Of that relaxation, 0.31 eV is the correction for the cell's size, mostly for the ions' polarisation beyond it. The motion and its forces are only those within the cell. By the forces that set off that motion, the phonons' mean energy is 51 meV, and so the Huang–Rhys factor is 26. That makes the band 0.62 eV wide at half its height in the cold, and 0.71 eV at 300 K. The two states' parabolas cross 0.41 eV up, which is the classical barrier to capture without light. Any error in HSE06's gap passes into these energies. Stiff modes rule the phonons' mean energy, so the Huang–Rhys factor is a lower bound. This isn't the light of a transition within Cr's own d or f shells, which wasn't calculated. In our tests in GaN, this method's emission peaks were 0.15 to 0.9 eV too low.", "Where Cr has a partly filled d or f shell, its levels are less sure, since r²SCAN misplaces such a shell. At a charge of +5 the correction for the cell's size is 3.5 eV. It takes the charge as a point, and hasn't been tested here at so high a charge, so what rests on that state is less sure than usual.", "These further numbers aren't settled. By r²SCAN's own states, at +6, +5, +4, +3, +2, +1 and 0, (+1/0) lies 0.10 eV inside the conduction band.", "These numbers aren't settled, and are only for information. With the Fermi level at the valence-band top, the formation energy came out at 4.16 eV or less at a charge of 0. A bound isn't a run's energy, but that of the next charge with a weakly bound carrier added.", "With the Fermi level less than 2.30 eV above the valence-band top its energy is below zero, so it would form until it had pushed the Fermi level back.", "At a charge of +6, where it isn't stable, the last carriers may be the band's own, which only so small a cell holds near the defect. The size correction reaches 4.8 eV in the first supercell, so the energy at a charge of +6, +5, +4 and +3 is less sure. The level (+5/+4) lies inside r²SCAN's own valence band, and would leave the gap if it moved with that edge to HSE06's. By this method, the last hole at a charge of +5 is bound hardly more deeply, if at all, than one that traps itself in the perfect crystal, which gains 0.38 eV with its self-interaction avoided. So it may belong or pass to the host, and that charge may not be stable. Only its likeliest places were calculated, so a lower one may have been missed. Only the nearest neighbours are listed, so longer bonds may be left out. HSE06 often makes so wide a gap too narrow, by a few tenths of an eV or, in the widest, by over 2 eV, so levels may lie further from one edge or both than is given, and one just inside the true gap may be missed. The edges' error also passes into the formation energies of charged states, and of those with a shallow or localised carrier.", "The functionals r²SCAN and HSE06 agree that this defect can turn positive (a donor level), but not on its charges: in r²SCAN it is stable at a charge of +5, +4, +3, +2, +1 and 0; in HSE06 at +4, +3, +2, +1 and 0. A level counts here however deep it is, and needn't dope the crystal. Further charges may be stable in each. Of the levels that can be compared, (+4/+3) differs most: r²SCAN and HSE06 put it 21% and 14% of the way up their gaps, and differ by 7% of the gap. Levels that aren't settled in r²SCAN or HSE06 are left out of this comparison, and the functionals may differ more on those. These results aren't independent: the hybrid starts from r²SCAN's structures and spins and tries no other charge, and r²SCAN takes HSE06's band edges. The defect wasn't calculated in DD-RSH-CAM.", "Across a series of dopants between the atoms in this crystal, r²SCAN, HSE06 and DD-RSH-CAM mostly agree on the trend of the levels that all three give as values. Among 5 dopants, 18 pairs of those levels have the same charges and lie at least 5% of the gap apart in some functional, and all three put 17 of these pairs in the same order. That leaves out any level that one of them doesn't settle, on which they may agree less. On whether a dopant can turn positive, negative, both or neither anywhere in the gap, they agree for 6 of the 6 whose stable charges all three give."]}, "run_times": {"this_property": ["Our DFT code, r²SCAN single point (12 atoms, 72 k-points): 8 s on 4 vCPUs (AMD EPYC).", "Our DFT code, HSE06 single point with band energies (12 atoms, 40 k-points, bands at 5 k-points): 29 s on 16 vCPUs (AMD EPYC).", "Our DFT code, r²SCAN single point with band energies (12 atoms, 126 k-points, bands at 4 k-points): 7 s on 4 vCPUs (AMD EPYC).", "Our DFT code, r²SCAN DFPT Γ-point phonons, permittivity and Born charges with their ground state (12 atoms, 72 k-points, further k-points of its own for the field's response): 28 s on 16 vCPUs (Intel Xeon).", "pydefect, finite-size charge corrections, 62 runs: 1 to 4 s each on 4 vCPUs, summing to 2.3 min.", "Its runs, timed or not, include those on the perfect crystal, and any on an element, but not those behind its hull of competing phases."]}}